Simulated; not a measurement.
{"formula": "Al4GeO8", "space_group": "C2/m", "property": "band gap", "method": {"name": "HSE06, without phonons or spin–orbit coupling, but for the values that name the coupling", "program": "dft"}, "notes": ["HSE06's band edges were sought on its k-mesh, at points where the ground state's bands lie at or near their edges, and where its own levels pointed to a narrower gap. So a place that symmetry doesn't fix is usually taken from those bands, and is only rough.", "Coordinates of k are in the reciprocal axes of the conventional cell."], "structure": {"cell": {"a": 11.729, "b": 2.911, "c": 9.144, "beta": 124.61}, "sites": [["Al", "4i", 0.2395, 0, 0.6357], ["Al", "4i", 0.4622, 0, 0.2855], ["Ge", "2a", 0, 0, 0], ["O", "4i", 0.1073, 0, 0.6901], ["O", "4i", 0.165, 0, 0.2206], ["O", "4i", 0.3558, 0, 0.5402], ["O", "4i", 0.4385, 0, 0.0771]], "relaxed_in": "r²SCAN", "starting_structure": "a calculated one, made by putting other elements into a structure from the Materials Project or the Crystallography Open Database and relaxing it with the learned potential PET-OMat"}, "values": {"band_gap_eV": 5.95, "gap_type": "indirect", "valence_top_at": "near k = (0.67, 0, −0.33)", "conduction_bottom_at": "Γ", "least_direct_gap_eV": 6.01, "least_direct_gap_at": "Γ", "band_gap_with_spin_orbit_eV": 5.95}, "ground_state": {"method": "r²SCAN", "program": "dft", "energy_above_hull_meV_per_atom": 15, "band_gap_eV": 4.8, "magnetic_order": "none"}, "notes_on_the_results": {"notes": ["Spin–orbit coupling doesn't change the gap in r²SCAN on this structure, and so is taken not to change HSE06's."], "on_the_method": {"known_error": "In our tests on crystals other than halides to which it gave 4 to 6 eV, HSE06 missed 14 measured band gaps by 0.4 eV on average, nearly always too narrow, and 28 edges of absorption by as much, either way."}}, "run_times": {"this_property": ["HSE06 single point with band energies (13 atoms, 48 k-points, bands at 1 k-point): 18 s on 16 vCPUs (AMD EPYC).", "r²SCAN+SOC single point with band energies (13 atoms, 80 k-points, with a search for the band edges): 36 s on 16 vCPUs (AMD EPYC).", "Together these used 14 vCPU-minutes.", "Of these, the runs added for a study of the band edges with spin–orbit coupling used 9.6 vCPU-minutes."]}}